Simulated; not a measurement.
{"formula": "V5Pd4Pt", "space_group": "P4/mmm", "property": "plasma frequency and Fermi velocity", "method": {"name": "r²SCAN", "program": "The DFT code and BoltzTraP2 26.3.1", "known_error": "In our tests on 28 metals, its plasma frequencies missed the measured ones by 13% in the median and were mostly too high, most of all in the magnets Fe and FeSn, at 1.7 and 2.6 times the measured."}, "notes": ["BoltzTraP2 interpolated the bands from 3250 irreducible k-points. The sums over the Fermi surface are at 300 K, without spin–orbit coupling. The plasma frequency is Drude's, unscreened. All electrons are taken to have one mean free path λ, which isn't calculated. Correlations that make electrons heavier are left out.", "These are the figures of the magnetic order that is given, and can change much with that order.", "The remaining notes are on the crystal's structure and ground state.", "r²SCAN can give a metal moments that are too large, or that the real one lacks, and can choose the wrong order."], "values": {"plasma_frequency_eV": 3.96, "rms_fermi_velocity_1e5_m_per_s": 2.91, "resistivity_times_mean_free_path_1e-16_ohm_m2": 10.1, "lowest_plasma_frequency_eV": 3.92, "highest_plasma_frequency_eV": 4.06, "resistivity_times_mean_free_path_along_best_axis_1e-16_ohm_m2": 9.78, "resistivity_times_mean_free_path_along_worst_axis_1e-16_ohm_m2": 10.3}, "structure": {"cell": {"a": 2.714, "c": 19.331}, "sites": [["V", "1a", 0, 0, 0], ["V", "2g", 0, 0, 0.1998], ["V", "2g", 0, 0, 0.4001], ["Pd", "2h", 0.5, 0.5, 0.1], ["Pd", "2h", 0.5, 0.5, 0.3], ["Pt", "1d", 0.5, 0.5, 0.5]], "relaxed_in": "r²SCAN", "starting_structure": "a calculated one from the Alexandria database"}, "ground_state": {"method": "r²SCAN", "program": "dft", "energy_above_hull_meV_per_atom": 81, "magnetic_order": "antiferromagnetic"}, "notes_on_the_results": {"notes": ["The plasma frequency is 3.92 eV in the ab plane and 4.06 along c, with a root mean square of 3.96. On their own k-mesh, these sums have 1.01 states per eV and atom at the Fermi level.", "The resistivity times λ is 10.3 × 10⁻¹⁶ Ω m² in the ab plane and 9.78 along c, with a harmonic mean of 10.1."]}, "run_times": {"this_property": ["r²SCAN single point with band energies, 32 runs (20 atoms, 392 k-points, spin-polarised): from 49 s (bands at 160 k-points) to 3.1 min (bands at 271 k-points) on 16 vCPUs, summing to 57 min.", "BoltzTraP2, band interpolation and Boltzmann transport, 5 runs (20 atoms, 40 bands): from 6 s (44 irreducible k-points) to 26 s (1,273 irreducible k-points) on 4 vCPUs (AMD EPYC), summing to 58 s.", "BoltzTraP2, band interpolation and Boltzmann transport (20 atoms, 40 bands, 3,250 irreducible k-points): 69 s on 32 vCPUs (Intel Xeon).", "Together these used 16 vCPU-hours."]}}